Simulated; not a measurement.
{"material": "amorphous Mg₀.₉B₀.₁O₀.₇₆N₀.₁₉ on Ge", "family": "amorphous insulators on silicon, germanium and other cubic channels", "design": {"channel": "Ge", "host": "Mg", "guest": "B", "share": 0.1, "nitrogen": 0.2}, "what": "one periodic stack of amorphous Mg₀.₉B₀.₁O₀.₇₆N₀.₁₉ and Ge(001), with two interfaces", "formula": "Mg77B9Ge88N19O78", "method": "A stack is periodic, with two abrupt interfaces on Ge(001), and has no native oxide, interlayer, hydrogen or fixed charge. The insulator has just enough extra anions to take the electrons of the faces' cut bonds. The insulator was melted and quenched between the faces by the learned potential PET-MAD, with every mass set to 25 u, under restraints that keep the channel whole, its back bonds free of anions, the anions apart and the film unpolarised. Then r²SCAN relaxed it for up to about eight steps at one k-point, with the channel's inner planes held, and lined up the two sides by the potentials at their atoms. The insulator's edges are medians over 6 cells of the glass alone, which PET-MAD quenched and r²SCAN relaxed. They are from PBE0 with 1/ε∞ of exact exchange, in one snapshot of PET-MAD's zero-point and 300 K vibrations. The channel's edges are HSE06's at r²SCAN's lattice, with the valence edge raised as spin–orbit coupling raises r²SCAN's. The code is our DFT code, but for the channel's lattice and spin–orbit shift and the glass's ε∞, which are VASP's.", "check_against_measurements": {"summary": "This method failed its check, against internal photoemission from one group on 12 channels and photoemission from seven groups on silicon. Between channels, a change in the insulator's conduction edge over the channel's valence edge was 0.68 eV off (root mean square), where 0.5 was allowed and predicting no change gives 0.70. A change of insulator was 0.69 eV off for electrons, against 0.64, and 0.87 for holes, against 0.92. Without silica, both were about twice as far off as predicting no change. Against internal photoemission, the conduction edges of insulators other than silica lay 0.5 eV too low on silicon, on average, and 0.5 eV too high on germanium. Barriers for holes were 0.7 eV too high on average, and Al₂O₃'s and HfO₂'s on silicon 0.9 to 2.3 eV too high. Nine of the alloy channels weren't compared, SiGe among them. The channel's gap, which the barrier for electrons subtracts, is unchecked, as are the density, the permittivity and the bonds.", "properties": {}}, "caveats": ["The potential feels no long-range field, and it sets where the ions near the interface end up, and so the interface's dipole. Melting eight pairs again in r²SCAN moved their mean barriers by up to 0.7 eV, and the standard errors leave that out.", "A stack has a gap if r²SCAN gives it over 0.3 eV at its one k-point. The others are averaged in, and the mean is unsound if they are the majority.", "By our own rule, a cell is partly crystallised if its cations' strongest Bragg peak is over half a perfect crystal's. Glassy ones have 0.15 to 0.4 of it, and some lie between.", "The hybrid's gaps of these glasses can miss those of real films by about 2 eV either way. Silica's is 9.9 eV against a measured 8.9 (Afanas'ev and Stesmans, 2000)."], "this_stack": {"electron_barrier_ev": null, "hole_barrier_ev": null, "r2scan_gap_at_one_k_point_ev": 0.008}, "mean_of_all_stacks": {"electron_barrier_ev": null, "hole_barrier_ev": null, "percent_with_a_gap": 40.0}, "partly_crystallised": false, "strongest_bragg_peak_of_the_cations": 0.163, "mean_atom_of_the_channel_faces": {"bonds_to_insulator_anions": 1.562, "bonds_to_insulator_cations": 0.062, "bonds_along_the_face": 0.375, "share_with_under_four_bonds": 0.062}, "largest_force_left_ev_angstrom": 0.348, "quench_ps": 14.1, "structure_from_learned_potential": {"lattice_angstrom": [[11.361, 0.0, 0.0], [0.0, 11.361, 0.0], [0.0, 0.0, 33.742]], "sites_fractional": [["Ge", 0.0326, 0.0292, 0.4215], ["Ge", 0.2395, 0.2312, 0.4245], ["Ge", 0.0103, 0.5251, 0.4244], ["Ge", 0.2472, 0.7277, 0.411], ["Ge", 0.5384, 0.0461, 0.4278], ["Ge", 0.7442, 0.2374, 0.4221], ["Ge", 0.5362, 0.5629, 0.4218], ["Ge", 0.7134, 0.7206, 0.4248], ["Ge", 0.1235, 0.3748, 0.3829], ["Ge", 0.3876, 0.135, 0.3809], ["Ge", 0.1195, 0.8731, 0.3781], ["Ge", 0.3901, 0.6227, 0.3718], ["Ge", 0.6235, 0.3851, 0.3849], ["Ge", 0.8852, 0.1317, 0.3793], ["Ge", 0.6245, 0.8822, 0.384], ["Ge", 0.8701, 0.6327, 0.3804], ["Ge", 0.0039, 0.2566, 0.3369], ["Ge", 0.2559, 0.0018, 0.339], ["Ge", 0.9959, 0.7507, 0.3363], ["Ge", 0.2498, 0.4949, 0.3373], ["Ge", 0.5049, 0.2587, 0.338], ["Ge", 0.754, 0.9998, 0.3394], ["Ge", 0.5078, 0.7625, 0.3356], ["Ge", 0.752, 0.4991, 0.3387], ["Ge", 0.125, 0.125, 0.2946], ["Ge", 0.375, 0.375, 0.2946], ["Ge", 0.125, 0.625, 0.2946], ["Ge", 0.375, 0.875, 0.2946], ["Ge", 0.625, 0.125, 0.2946], ["Ge", 0.875, 0.375, 0.2946], ["Ge", 0.625, 0.625, 0.2946], ["Ge", 0.875, 0.875, 0.2946], ["Ge", 0.0, 0.0, 0.2525], ["Ge", 0.25, 0.25, 0.2525], ["Ge", 0.0, 0.5, 0.2525], ["Ge", 0.25, 0.75, 0.2525], ["Ge", 0.5, 0.0, 0.2525], ["Ge", 0.75, 0.25, 0.2525], ["Ge", 0.5, 0.5, 0.2525], ["Ge", 0.75, 0.75, 0.2525], ["Ge", 0.125, 0.375, 0.2104], ["Ge", 0.375, 0.125, 0.2104], ["Ge", 0.125, 0.875, 0.2104], ["Ge", 0.375, 0.625, 0.2104], ["Ge", 0.625, 0.375, 0.2104], ["Ge", 0.875, 0.125, 0.2104], ["Ge", 0.625, 0.875, 0.2104], ["Ge", 0.875, 0.625, 0.2104], ["Ge", 0.0, 0.25, 0.1683], ["Ge", 0.25, 0.0, 0.1683], ["Ge", 0.0, 0.75, 0.1683], ["Ge", 0.25, 0.5, 0.1683], ["Ge", 0.5, 0.25, 0.1683], ["Ge", 0.75, 0.0, 0.1683], ["Ge", 0.5, 0.75, 0.1683], ["Ge", 0.75, 0.5, 0.1683], ["Ge", 0.125, 0.125, 0.1263], ["Ge", 0.375, 0.375, 0.1263], ["Ge", 0.125, 0.625, 0.1263], ["Ge", 0.375, 0.875, 0.1263], ["Ge", 0.625, 0.125, 0.1263], ["Ge", 0.875, 0.375, 0.1263], ["Ge", 0.625, 0.625, 0.1263], ["Ge", 0.875, 0.875, 0.1263], ["Ge", 0.998, 0.9945, 0.0817], ["Ge", 0.2517, 0.2572, 0.085], ["Ge", 0.0031, 0.4944, 0.0848], ["Ge", 0.2479, 0.7576, 0.0823], ["Ge", 0.5015, 0.9956, 0.0864], ["Ge", 0.7533, 0.2487, 0.0816], ["Ge", 0.4953, 0.5008, 0.0834], ["Ge", 0.7501, 0.7545, 0.0832], ["Ge", 0.1308, 0.38, 0.0394], ["Ge", 0.3831, 0.1283, 0.0482], ["Ge", 0.1244, 0.8766, 0.0346], ["Ge", 0.3712, 0.6306, 0.0412], ["Ge", 0.6283, 0.3829, 0.042], ["Ge", 0.8735, 0.1146, 0.0374], ["Ge", 0.6153, 0.8744, 0.0415], ["Ge", 0.8818, 0.624, 0.0453], ["Ge", 0.0541, 0.2013, 0.0063], ["Ge", 0.227, 0.0561, 0.0055], ["Ge", 0.0235, 0.7036, 0.9969], ["Ge", 0.21, 0.5532, 0.9991], ["Ge", 0.5163, 0.2375, 0.0034], ["Ge", 0.7174, 0.0062, 0.9939], ["Ge", 0.5142, 0.731, 0.9967], ["Ge", 0.7435, 0.5232, 0.0012], ["Mg", 0.8821, 0.3136, 0.9414], ["N", 0.2404, 0.1358, 0.5563], ["Mg", 0.6493, 0.2553, 0.5763], ["Mg", 0.706, 0.022, 0.6455], ["O", 0.5266, 0.8755, 0.7542], ["O", 0.774, 0.6706, 0.5539], ["Mg", 0.6696, 0.8758, 0.7879], ["O", 0.6085, 0.6421, 0.6549], ["N", 0.1637, 0.101, 0.4441], ["B", 0.2509, 0.2451, 0.8684], ["O", 0.0718, 0.857, 0.8547], ["Mg", 0.9323, 0.2264, 0.6525], ["O", 0.021, 0.0475, 0.7946], ["O", 0.2883, 0.3246, 0.5831], ["O", 0.9661, 0.999, 0.4674], ["O", 0.5592, 0.1196, 0.5457], ["Mg", 0.9527, 0.9594, 0.6615], ["O", 0.9987, 0.7566, 0.5126], ["O", 0.0095, 0.9997, 0.553], ["O", 0.1718, 0.5278, 0.612], ["O", 0.2744, 0.9242, 0.8087], ["Mg", 0.5281, 0.5274, 0.6136], ["Mg", 0.3181, 0.2581, 0.7885], ["Mg", 0.1922, 0.7938, 0.7815], ["N", 0.3197, 0.9829, 0.7068], ["Mg", 0.8482, 0.7528, 0.5983], ["N", 0.7596, 0.7533, 0.4729], ["Mg", 0.9588, 0.2265, 0.8767], ["O", 0.0356, 0.2286, 0.9543], ["O", 0.6213, 0.1622, 0.6236], ["Mg", 0.6569, 0.1442, 0.9194], ["N", 0.2534, 0.4394, 0.7759], ["Mg", 0.4934, 0.0755, 0.5992], ["O", 0.0088, 0.401, 0.6662], ["Mg", 0.3366, 0.5701, 0.7354], ["Mg", 0.0233, 0.4256, 0.5155], ["O", 0.3687, 0.657, 0.8646], ["N", 0.6447, 0.0723, 0.7018], ["Mg", 0.2227, 0.2962, 0.5248], ["O", 0.6072, 0.1925, 0.8643], ["O", 0.4524, 0.0024, 0.4689], ["Mg", 0.7972, 0.0225, 0.7262], ["Mg", 0.8794, 0.8796, 0.494], ["Mg", 0.6213, 0.2411, 0.6756], ["O", 0.8494, 0.8779, 0.6993], ["O", 0.3155, 0.807, 0.4492], ["Mg", 0.4677, 0.0898, 0.862], ["B", 0.1425, 0.4568, 0.792], ["O", 0.3414, 0.15, 0.6206], ["N", 0.9647, 0.1056, 0.7046], ["O", 0.5154, 0.5567, 0.7428], ["Mg", 0.8823, 0.44, 0.8354], ["O", 0.8817, 0.2589, 0.8282], ["O", 0.1358, 0.964, 0.6395], ["Mg", 0.0026, 0.5188, 0.6167], ["Mg", 0.117, 0.4318, 0.8811], ["O", 0.0777, 0.4069, 0.8215], ["Mg", 0.0265, 0.2272, 0.7972], ["O", 0.3557, 0.2215, 0.8466], ["O", 0.8346, 0.1611, 0.9121], ["O", 0.9564, 0.392, 0.8944], ["Mg", 0.8825, 0.9524, 0.8132], ["Mg", 0.0945, 0.0859, 0.5939], ["O", 0.4755, 0.9176, 0.8719], ["Mg", 0.7695, 0.7292, 0.8484], ["O", 0.2617, 0.7009, 0.5264], ["O", 0.3716, 0.9666, 0.565], ["N", 0.4118, 0.2613, 0.9641], ["O", 0.176, 0.6056, 0.4387], ["O", 0.1926, 0.1988, 0.751], ["Mg", 0.1204, 0.6434, 0.4952], ["Mg", 0.355, 0.7876, 0.5678], ["O", 0.4016, 0.6424, 0.5984], ["Mg", 0.1092, 0.0358, 0.7411], ["Mg", 0.5369, 0.6048, 0.8616], ["Mg", 0.3, 0.592, 0.6448], ["N", 0.7313, 0.9339, 0.9462], ["Mg", 0.3536, 0.8209, 0.8481], ["O", 0.4486, 0.2777, 0.6933], ["Mg", 0.8455, 0.0344, 0.5705], ["O", 0.9343, 0.7089, 0.9524], ["Mg", 0.5123, 0.3399, 0.8608], ["O", 0.0505, 0.2605, 0.5185], ["O", 0.7244, 0.8475, 0.6255], ["O", 0.4918, 0.4697, 0.8245], ["O", 0.7973, 0.1942, 0.5504], ["O", 0.5042, 0.8005, 0.5297], ["O", 0.4697, 0.093, 0.9219], ["Mg", 0.2631, 0.6626, 0.9107], ["Mg", 0.3796, 0.9281, 0.9272], ["O", 0.8862, 0.6087, 0.8593], ["Mg", 0.6474, 0.5411, 0.9294], ["Mg", 0.5905, 0.5104, 0.6925], ["Mg", 0.7687, 0.729, 0.6721], ["Mg", 0.8679, 0.986, 0.9098], ["O", 0.4286, 0.1365, 0.7693], ["N", 0.9668, 0.529, 0.4737], ["Mg", 0.7876, 0.3531, 0.7504], ["Mg", 0.8588, 0.4951, 0.6825], ["N", 0.6431, 0.6427, 0.9812], ["Mg", 0.108, 0.8524, 0.5409], ["Mg", 0.1369, 0.1158, 0.9245], ["Mg", 0.1457, 0.0179, 0.8319], ["B", 0.1166, 0.8864, 0.8922], ["O", 0.9327, 0.4501, 0.5661], ["Mg", 0.2855, 0.971, 0.462], ["Mg", 0.344, 0.5529, 0.8176], ["O", 0.2826, 0.5386, 0.9525], ["Mg", 0.4017, 0.7198, 0.491], ["O", 0.6379, 0.1457, 0.9807], ["Mg", 0.9365, 0.7803, 0.7369], ["N", 0.6589, 0.1319, 0.45], ["Mg", 0.7622, 0.7517, 0.9497], ["O", 0.6364, 0.4256, 0.5868], ["B", 0.3802, 0.3621, 0.6766], ["O", 0.4445, 0.7945, 0.9554], ["Mg", 0.1198, 0.3475, 0.7153], ["Mg", 0.8661, 0.642, 0.5047], ["O", 0.2905, 0.3091, 0.4668], ["Mg", 0.1664, 0.3578, 0.6274], ["O", 0.0465, 0.2396, 0.6095], ["Mg", 0.499, 0.9742, 0.5234], ["Mg", 0.3371, 0.1604, 0.7165], ["O", 0.2578, 0.352, 0.679], ["O", 0.4424, 0.5644, 0.4657], ["O", 0.7867, 0.9041, 0.8633], ["O", 0.6657, 0.695, 0.8969], ["Mg", 0.2612, 0.5591, 0.5635], ["Mg", 0.5093, 0.9535, 0.6981], ["O", 0.1884, 0.8163, 0.5929], ["B", 0.2959, 0.2049, 0.5875], ["Mg", 0.378, 0.4082, 0.9321], ["B", 0.1059, 0.8615, 0.6173], ["O", 0.0509, 0.9638, 0.9145], ["Mg", 0.9413, 0.275, 0.5637], ["O", 0.3323, 0.6915, 0.7816], ["Mg", 0.2908, 0.48, 0.4678], ["Mg", 0.6742, 0.7852, 0.5258], ["Mg", 0.0338, 0.6879, 0.8521], ["O", 0.0995, 0.8549, 0.7371], ["O", 0.6283, 0.7098, 0.8106], ["O", 0.7705, 0.482, 0.7916], ["Mg", 0.5024, 0.7108, 0.769], ["O", 0.2308, 0.8471, 0.9009], ["O", 0.4774, 0.9275, 0.6383], ["N", 0.1451, 0.1745, 0.8655], ["O", 0.8384, 0.798, 0.7881], ["N", 0.0718, 0.5619, 0.7726], ["Mg", 0.3146, 0.9957, 0.6456], ["O", 0.8691, 0.072, 0.6276], ["O", 0.6515, 0.2796, 0.7794], ["O", 0.7408, 0.0366, 0.7862], ["Mg", 0.5634, 0.7825, 0.6263], ["Mg", 0.2288, 0.8293, 0.7], ["N", 0.061, 0.6563, 0.788], ["B", 0.2799, 0.0227, 0.5459], ["O", 0.8587, 0.6035, 0.6321], ["O", 0.428, 0.4647, 0.6609], ["Mg", 0.9316, 0.559, 0.9157], ["B", 0.389, 0.1454, 0.9473], ["Mg", 0.7774, 0.519, 0.5832], ["O", 0.1115, 0.5983, 0.8928], ["Mg", 0.3828, 0.9713, 0.7658], ["O", 0.8384, 0.64, 0.7183], ["O", 0.5218, 0.4604, 0.9037], ["Mg", 0.6293, 0.8711, 0.8947], ["N", 0.721, 0.3852, 0.6947], ["Mg", 0.5949, 0.1387, 0.7545], ["Mg", 0.0711, 0.0929, 0.5053], ["O", 0.9929, 0.8251, 0.6215], ["O", 0.2612, 0.3463, 0.8916], ["Mg", 0.5971, 0.445, 0.7811], ["Mg", 0.7005, 0.1094, 0.5111], ["B", 0.9585, 0.2038, 0.7259], ["O", 0.7534, 0.9457, 0.5293], ["N", 0.2864, 0.0681, 0.9544], ["O", 0.2755, 0.6702, 0.6939], ["Mg", 0.7281, 0.1885, 0.8214], ["N", 0.7993, 0.468, 0.9543], ["O", 0.2217, 0.9637, 0.5154], ["Mg", 0.7719, 0.6382, 0.7716], ["O", 0.1932, 0.4767, 0.5168], ["N", 0.9628, 0.3038, 0.7461]]}, "structure_after_r2scan": {"lattice_angstrom": [[11.361, 0.0, 0.0], [0.0, 11.361, 0.0], [0.0, 0.0, 33.742]], "sites_fractional": [["Ge", 0.0291, 0.0225, 0.4213], ["Ge", 0.2348, 0.226, 0.4244], ["Ge", 0.0114, 0.5221, 0.4239], ["Ge", 0.2442, 0.723, 0.4106], ["Ge", 0.529, 0.037, 0.427], ["Ge", 0.7277, 0.2183, 0.4155], ["Ge", 0.5319, 0.5606, 0.4214], ["Ge", 0.71, 0.7142, 0.4242], ["Ge", 0.1226, 0.3716, 0.3823], ["Ge", 0.3831, 0.1321, 0.3804], ["Ge", 0.1172, 0.8685, 0.3782], ["Ge", 0.3865, 0.6205, 0.3714], ["Ge", 0.6191, 0.3831, 0.3843], ["Ge", 0.8878, 0.1264, 0.3782], ["Ge", 0.6222, 0.8766, 0.3834], ["Ge", 0.8692, 0.6284, 0.3798], ["Ge", 0.0027, 0.2555, 0.3361], ["Ge", 0.2532, 0.9992, 0.3389], ["Ge", 0.9934, 0.7476, 0.336], ["Ge", 0.2478, 0.4932, 0.3368], ["Ge", 0.5027, 0.2546, 0.3375], ["Ge", 0.7493, 0.9977, 0.339], ["Ge", 0.5052, 0.7596, 0.3351], ["Ge", 0.7501, 0.4966, 0.3382], ["Ge", 0.125, 0.125, 0.2946], ["Ge", 0.375, 0.375, 0.2946], ["Ge", 0.125, 0.625, 0.2946], ["Ge", 0.375, 0.875, 0.2946], ["Ge", 0.625, 0.125, 0.2946], ["Ge", 0.875, 0.375, 0.2946], ["Ge", 0.625, 0.625, 0.2946], ["Ge", 0.875, 0.875, 0.2946], ["Ge", 0.0, 0.0, 0.2525], ["Ge", 0.25, 0.25, 0.2525], ["Ge", 0.0, 0.5, 0.2525], ["Ge", 0.25, 0.75, 0.2525], ["Ge", 0.5, 0.0, 0.2525], ["Ge", 0.75, 0.25, 0.2525], ["Ge", 0.5, 0.5, 0.2525], ["Ge", 0.75, 0.75, 0.2525], ["Ge", 0.125, 0.375, 0.2104], ["Ge", 0.375, 0.125, 0.2104], ["Ge", 0.125, 0.875, 0.2104], ["Ge", 0.375, 0.625, 0.2104], ["Ge", 0.625, 0.375, 0.2104], ["Ge", 0.875, 0.125, 0.2104], ["Ge", 0.625, 0.875, 0.2104], ["Ge", 0.875, 0.625, 0.2104], ["Ge", 0.0, 0.25, 0.1683], ["Ge", 0.25, 0.0, 0.1683], ["Ge", 0.0, 0.75, 0.1683], ["Ge", 0.25, 0.5, 0.1683], ["Ge", 0.5, 0.25, 0.1683], ["Ge", 0.75, 0.0, 0.1683], ["Ge", 0.5, 0.75, 0.1683], ["Ge", 0.75, 0.5, 0.1683], ["Ge", 0.125, 0.125, 0.1263], ["Ge", 0.375, 0.375, 0.1263], ["Ge", 0.125, 0.625, 0.1263], ["Ge", 0.375, 0.875, 0.1263], ["Ge", 0.625, 0.125, 0.1263], ["Ge", 0.875, 0.375, 0.1263], ["Ge", 0.625, 0.625, 0.1263], ["Ge", 0.875, 0.875, 0.1263], ["Ge", 0.9987, 0.9926, 0.082], ["Ge", 0.2539, 0.2547, 0.0848], ["Ge", 0.0051, 0.4929, 0.0852], ["Ge", 0.2499, 0.755, 0.0823], ["Ge", 0.5021, 0.9943, 0.0866], ["Ge", 0.7528, 0.2457, 0.082], ["Ge", 0.497, 0.4987, 0.0831], ["Ge", 0.7524, 0.7516, 0.084], ["Ge", 0.13, 0.3754, 0.0394], ["Ge", 0.3826, 0.1234, 0.0474], ["Ge", 0.1235, 0.8718, 0.0351], ["Ge", 0.3741, 0.6289, 0.0405], ["Ge", 0.6259, 0.3753, 0.0413], ["Ge", 0.8735, 0.1128, 0.0378], ["Ge", 0.6191, 0.872, 0.0426], ["Ge", 0.8818, 0.6201, 0.0456], ["Ge", 0.0528, 0.1967, 0.0065], ["Ge", 0.2234, 0.0503, 0.0058], ["Ge", 0.0262, 0.6953, 0.9973], ["Ge", 0.2103, 0.5481, 0.0007], ["Ge", 0.5169, 0.2261, 0.002], ["Ge", 0.7226, 0.9974, 0.9942], ["Ge", 0.5253, 0.7277, 0.9977], ["Ge", 0.7481, 0.512, 0.0027], ["Mg", 0.8746, 0.2936, 0.941], ["N", 0.2301, 0.1272, 0.553], ["Mg", 0.6347, 0.2415, 0.5778], ["Mg", 0.6847, 0.0064, 0.6451], ["O", 0.5105, 0.859, 0.7573], ["O", 0.7662, 0.6608, 0.5524], ["Mg", 0.6565, 0.858, 0.7907], ["O", 0.5887, 0.6258, 0.6575], ["N", 0.1587, 0.0958, 0.4433], ["B", 0.2524, 0.2391, 0.8704], ["O", 0.082, 0.8012, 0.8484], ["Mg", 0.9132, 0.2089, 0.6509], ["O", 0.0109, 0.0311, 0.7987], ["O", 0.2744, 0.3124, 0.5832], ["O", 0.9572, 0.9965, 0.4666], ["O", 0.5494, 0.1076, 0.5457], ["Mg", 0.9379, 0.9448, 0.6606], ["O", 0.9924, 0.7512, 0.5104], ["O", 0.999, 0.9936, 0.5525], ["O", 0.1573, 0.5182, 0.6124], ["O", 0.2664, 0.9192, 0.8143], ["Mg", 0.5148, 0.5105, 0.6161], ["Mg", 0.313, 0.2417, 0.7929], ["Mg", 0.1651, 0.7896, 0.7935], ["N", 0.2985, 0.9658, 0.7106], ["Mg", 0.8281, 0.7419, 0.5992], ["N", 0.7531, 0.749, 0.4724], ["Mg", 0.9456, 0.2059, 0.8738], ["O", 0.0304, 0.2127, 0.9542], ["O", 0.5973, 0.1475, 0.6242], ["Mg", 0.6536, 0.1201, 0.9193], ["N", 0.2536, 0.421, 0.7812], ["Mg", 0.471, 0.0596, 0.5993], ["O", 0.9797, 0.3942, 0.6623], ["Mg", 0.3185, 0.5549, 0.7412], ["Mg", 0.0145, 0.42, 0.5153], ["O", 0.3664, 0.6361, 0.8681], ["N", 0.6271, 0.0533, 0.7019], ["Mg", 0.2127, 0.2899, 0.524], ["O", 0.6024, 0.1725, 0.865], ["O", 0.4445, 0.9963, 0.4685], ["Mg", 0.7812, 0.0005, 0.7255], ["Mg", 0.8724, 0.8759, 0.4936], ["Mg", 0.5939, 0.2227, 0.6769], ["O", 0.838, 0.8586, 0.6979], ["O", 0.3116, 0.7995, 0.4495], ["Mg", 0.465, 0.0664, 0.8633], ["B", 0.1389, 0.4305, 0.7923], ["O", 0.3146, 0.1314, 0.6198], ["N", 0.9552, 0.0828, 0.7046], ["O", 0.4954, 0.5417, 0.7463], ["Mg", 0.8661, 0.4188, 0.8343], ["O", 0.8713, 0.2407, 0.825], ["O", 0.1151, 0.9535, 0.6382], ["Mg", 0.986, 0.5139, 0.6163], ["Mg", 0.1051, 0.3937, 0.8795], ["O", 0.0616, 0.3923, 0.8193], ["Mg", 0.0166, 0.2136, 0.7931], ["O", 0.3541, 0.1993, 0.8503], ["O", 0.8301, 0.1395, 0.9109], ["O", 0.9405, 0.369, 0.8925], ["Mg", 0.8732, 0.9334, 0.8119], ["Mg", 0.0891, 0.0749, 0.5935], ["O", 0.4653, 0.8955, 0.8737], ["Mg", 0.7573, 0.7172, 0.8515], ["O", 0.2561, 0.691, 0.5264], ["O", 0.3599, 0.9565, 0.5622], ["N", 0.4135, 0.2456, 0.9616], ["O", 0.1706, 0.5997, 0.4379], ["O", 0.1791, 0.1702, 0.762], ["Mg", 0.1153, 0.6372, 0.4949], ["Mg", 0.3432, 0.7797, 0.5689], ["O", 0.3902, 0.6341, 0.6007], ["Mg", 0.0958, 0.0145, 0.7445], ["Mg", 0.5334, 0.5843, 0.8642], ["Mg", 0.2858, 0.5779, 0.6469], ["N", 0.732, 0.9186, 0.9471], ["Mg", 0.3471, 0.7977, 0.8487], ["O", 0.417, 0.2592, 0.6943], ["Mg", 0.8355, 0.0264, 0.5708], ["O", 0.9428, 0.6954, 0.9514], ["Mg", 0.5045, 0.3199, 0.8649], ["O", 0.0399, 0.2546, 0.5174], ["O", 0.6997, 0.8309, 0.6257], ["O", 0.4857, 0.4485, 0.8278], ["O", 0.7854, 0.1862, 0.5513], ["O", 0.4973, 0.7909, 0.5297], ["O", 0.4674, 0.0692, 0.9234], ["Mg", 0.2429, 0.6353, 0.9082], ["Mg", 0.3632, 0.9106, 0.9277], ["O", 0.8671, 0.5853, 0.8589], ["Mg", 0.6485, 0.5277, 0.9318], ["Mg", 0.5651, 0.4958, 0.6953], ["Mg", 0.7478, 0.715, 0.6728], ["Mg", 0.8608, 0.9658, 0.9064], ["O", 0.4185, 0.1202, 0.7711], ["N", 0.9613, 0.5237, 0.4726], ["Mg", 0.7724, 0.335, 0.7489], ["Mg", 0.8277, 0.4817, 0.6798], ["N", 0.65, 0.6341, 0.9826], ["Mg", 0.0961, 0.8462, 0.5408], ["Mg", 0.1274, 0.0988, 0.9231], ["Mg", 0.1469, 0.0317, 0.8328], ["B", 0.1161, 0.8547, 0.8841], ["O", 0.9218, 0.4422, 0.5652], ["Mg", 0.2777, 0.9635, 0.4609], ["Mg", 0.3362, 0.5304, 0.8232], ["O", 0.2778, 0.5297, 0.9534], ["Mg", 0.3957, 0.7116, 0.4916], ["O", 0.6405, 0.135, 0.9802], ["Mg", 0.9212, 0.7596, 0.7362], ["N", 0.6547, 0.1194, 0.4481], ["Mg", 0.7722, 0.7388, 0.9512], ["O", 0.6234, 0.4139, 0.5865], ["B", 0.3535, 0.3476, 0.6779], ["O", 0.4715, 0.7994, 0.9541], ["Mg", 0.0808, 0.3667, 0.7093], ["Mg", 0.8602, 0.6369, 0.5036], ["O", 0.2844, 0.3035, 0.4667], ["Mg", 0.1503, 0.3462, 0.6254], ["O", 0.0316, 0.225, 0.609], ["Mg", 0.4909, 0.9633, 0.523], ["Mg", 0.3148, 0.1432, 0.7219], ["O", 0.2296, 0.3458, 0.6797], ["O", 0.4376, 0.5586, 0.4648], ["O", 0.7932, 0.8853, 0.8613], ["O", 0.6599, 0.6781, 0.8995], ["Mg", 0.2495, 0.5528, 0.5645], ["Mg", 0.489, 0.9373, 0.6996], ["O", 0.1746, 0.8068, 0.5921], ["B", 0.2799, 0.1921, 0.5863], ["Mg", 0.3764, 0.4, 0.9337], ["B", 0.0895, 0.8498, 0.6163], ["O", 0.0523, 0.951, 0.8978], ["Mg", 0.9306, 0.2668, 0.5628], ["O", 0.3115, 0.6809, 0.7884], ["Mg", 0.2866, 0.4737, 0.4683], ["Mg", 0.6664, 0.7773, 0.5257], ["Mg", 0.0184, 0.6442, 0.8479], ["O", 0.0846, 0.8341, 0.744], ["O", 0.6165, 0.6916, 0.8127], ["O", 0.7568, 0.4626, 0.7903], ["Mg", 0.4853, 0.6951, 0.7734], ["O", 0.2224, 0.8192, 0.9009], ["O", 0.4517, 0.9105, 0.6392], ["N", 0.1395, 0.1815, 0.8679], ["O", 0.8243, 0.7811, 0.7861], ["N", 0.0652, 0.5288, 0.7637], ["Mg", 0.2906, 0.9812, 0.6498], ["O", 0.8475, 0.057, 0.6282], ["O", 0.6397, 0.2599, 0.7787], ["O", 0.7276, 0.0181, 0.7856], ["Mg", 0.5382, 0.7637, 0.628], ["Mg", 0.2191, 0.8048, 0.7096], ["N", 0.0356, 0.6179, 0.7785], ["B", 0.2689, 0.0131, 0.5433], ["O", 0.8368, 0.5921, 0.631], ["O", 0.4081, 0.4464, 0.6615], ["Mg", 0.9277, 0.5361, 0.9151], ["B", 0.3862, 0.1286, 0.9468], ["Mg", 0.7633, 0.5084, 0.5811], ["O", 0.0991, 0.5628, 0.8895], ["Mg", 0.3681, 0.9565, 0.7693], ["O", 0.8172, 0.6211, 0.7179], ["O", 0.5246, 0.444, 0.9065], ["Mg", 0.5914, 0.8378, 0.9095], ["N", 0.6942, 0.3685, 0.6945], ["Mg", 0.5835, 0.116, 0.7559], ["Mg", 0.0644, 0.087, 0.5052], ["O", 0.977, 0.8104, 0.6193], ["O", 0.2693, 0.3471, 0.8893], ["Mg", 0.5835, 0.4247, 0.7827], ["Mg", 0.6908, 0.1011, 0.5115], ["B", 0.9493, 0.1846, 0.7236], ["O", 0.7449, 0.9382, 0.5289], ["N", 0.2782, 0.0563, 0.9535], ["O", 0.2601, 0.6476, 0.6975], ["Mg", 0.7179, 0.1695, 0.8206], ["N", 0.8019, 0.4541, 0.9556], ["O", 0.2082, 0.9538, 0.5133], ["Mg", 0.7563, 0.6214, 0.7726], ["O", 0.1851, 0.4697, 0.5167], ["N", 0.9492, 0.2883, 0.742]]}, "definitions": "The barrier for holes is the channel's valence edge less the insulator's, and that for electrons is the insulator's conduction edge less the channel's. By our own rule, the glass's valence edge passes over one filled level for every 20 anions, which in oxides usually puts it 0.2 to 0.7 eV under the highest, and with nitrogen can put it further. Its conduction edge passes over up to as many empty levels that are spread over fewer than ten atoms.", "notes_on_the_results": {"why_null": "Most of this design's stacks have no gap, so charge can cross their interfaces and pin the line-up. The mean barriers are left null, as are those of each stack with no gap."}, "run_times": ["r²SCAN and HSE06 on the channel's crystal in our DFT code (8 atoms): 44 s on 16 vCPUs (Intel Xeon).", "melt, quench and vibrations of the glass with PET-MAD, 6 runs (135 atoms): 2,347 to 3,292 s each on 4 vCPUs (AMD EPYC, Intel Xeon).", "r²SCAN relaxation of the glass in our DFT code, 6 runs (135 atoms): 125 to 458 s each on 16 vCPUs (AMD EPYC, Intel Xeon).", "levels of the glass in our DFT code, once with HSE06 and twice with dielectric-dependent PBE0, 6 runs (135 atoms): 341 to 858 s each on 16 vCPUs (AMD EPYC, Intel Xeon).", "melt and quench of the insulator on the channel with PET-MAD, 10 runs (271 atoms): 1,318 to 2,472 s each on 16 vCPUs (AMD EPYC).", "r²SCAN relaxation of the stack in our DFT code, 10 runs (271 atoms): 247 to 940 s each on 16 vCPUs (AMD EPYC, Intel Xeon)."]}